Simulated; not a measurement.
{"formula": "CsSnI3", "space_group": "Pnma", "property": "relaxed structure and ground state", "method": {"name": "PBEsol", "program": "dft", "in_general": "The crystal is relaxed with density functional theory in a plane-wave PAW code, using PBEsol, a GGA functional, with spin. DFT starts from a learned potential's guess (PET-MAD or PET-OMat) where that lies near the starting structure, and from the starting structure too where the guess goes far. A few collinear magnetic orders are tried wherever a moment survives, and the relaxation keeps the starting symmetry unless such an order lowers it. All this is at 0 K, for perfectly ordered crystals, without zero-point energy, spin–orbit coupling, a Hubbard U or long-range dispersion forces.", "caveats": ["Spin–orbit coupling, which is left out, may narrow this gap. In our tests on 207 iodides, pooled over methods from PBE and r²SCAN to hybrids and G₀W₀, it took 0.2 eV off the gap in the median, and up to 0.5.", "Two forms have this group. This is the yellow one, and the black perovskite is calculated apart."]}, "values": {"volume_Å3_per_atom": 42.67, "density_g_per_cm3": 4.92, "formation_energy_eV_per_atom": -0.943, "band_gap_eV": 1.92, "least_direct_gap_eV": 2.0, "magnetic_order": "none"}, "structure": {"cell": {"a": 10.375, "b": 4.685, "c": 17.557}, "sites": [["Cs", "4c", 0.0822, 0.25, 0.1712], ["Sn", "4c", 0.3415, 0.25, 0.9397], ["I", "4c", 0.2044, 0.25, 0.7889], ["I", "4c", 0.3375, 0.25, 0.4993], ["I", "4c", 0.4688, 0.25, 0.114]], "relaxed_in": "PBEsol", "starting_structure": "a measured one from the Crystallography Open Database", "before_relaxation": {"space_group": "Pnma", "cell": {"a": 10.349, "b": 4.763, "c": 17.684}, "sites": [["Cs", "4c", 0.0862, 0.25, 0.1696], ["Sn", "4c", 0.343, 0.25, 0.937], ["I", "4c", 0.204, 0.25, 0.7913], ["I", "4c", 0.3334, 0.25, 0.4993], ["I", "4c", 0.4694, 0.25, 0.1182]]}}, "measured": ["Measured at 300 K: a = 10.349 Å, b = 4.763 Å and c = 17.684 Å (Chung et al., Journal of the American Chemical Society, 2012; COD 4117956). The relaxed volume is 2.1% smaller. In the measured cell, the relaxed fractional coordinates put every atom within 0.08 Å of its measured place."], "notes_on_the_results": {"notes": ["Relaxed CsSnI₃: space group Pnma, 20 atoms in the primitive cell, 42.67 Å³ per atom, 4.92 g/cm³", "Neighbours: Cs has 9 I at 3.83 to 4.13 Å. Sn has 6 I at 3.01 to 3.33 Å [SnI₆ octahedron, uneven bonds, angles 85 to 95°]. I1 has 1 Sn at 3.01 Å and 4 Cs (2 at 3.83 and 2 at 3.85 Å). I2 has 2 Sn at 3.17 Å (95° apart) and 3 Cs (2 at 3.91 and 1 at 3.93 Å). I3 has 3 Sn (2 at 3.20 and 1 at 3.33 Å) and 2 Cs at 3.95 and 4.13 Å.", "Formation energy: −0.943 eV per atom, from bcc Cs (space group Im-3m), white Sn (space group I4_1/amd; PBEsol puts this form 26 meV per atom lower than grey Sn) and solid I₂ (space group Cmce).", "Magnetism: no moments survive from a start with parallel spins.", "Band gap (PBEsol): 1.92 eV, indirect, from a point near k = (0, 0.17, 0) to the zone-boundary point k = (0.5, 0, 0.5). The least direct gap is 2.00 eV, at a point near k = (0.39, 0, 0). Spin–orbit coupling, which is left out, may narrow this gap. In our tests on 207 iodides, pooled over methods from PBE and r²SCAN to hybrids and G₀W₀, it took 0.2 eV off the gap in the median, and up to 0.5. Here k is in the reciprocal axes of the conventional cell."]}, "run_times": {"this_calculation": ["PBEsol single point (20 atoms, 12 k-points, spin-polarised): 56 s on 4 vCPUs (Intel Xeon).", "PBEsol relaxation (20 atoms, 12 k-points, 8 steps): 34 s on 4 vCPUs (AMD EPYC).", "PBEsol relaxation (20 atoms, 48 k-points, 2 steps): 14 s on 16 vCPUs (Intel Xeon).", "PBEsol single point with band energies, 2 runs (20 atoms, 12 k-points): 14 s (bands at 23 k-points) and 15 s (bands at 38 k-points) on 16 vCPUs.", "PBEsol single point with band energies (20 atoms, 12 k-points, bands at 14 k-points): 37 s on 4 vCPUs (Intel Xeon).", "Together these used 20 vCPU-minutes."]}}